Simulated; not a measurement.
{"formula": "TiSi2", "space_group": "Fddd", "property": "the elastic constants, and the bulk, shear and Young's moduli", "method": {"name": "small strains, starting from the crystal as relaxed in SCAN", "program": "VASP 6.6.1", "run_in": "SCAN", "as_run": ["VASP strained the relaxed crystal, in SCAN."], "in_general": "The cell is strained slightly along each independent direction, its atoms are relaxed, and the elastic constants are read from the stresses, in the ground state's own method and magnetic order. The moduli are Hill's means for a dense polycrystal at 0 K. They say how a perfect crystal gives at first, and nothing of when it yields or breaks. Our DFT code, VASP or ABINIT gives the forces and stresses, and our own scripts fit the constants to them. Outside our DFT code they also relax the atoms, and they correct VASP's stress for its cutoff."}, "notes": ["VASP strained the relaxed crystal, in SCAN."], "values": {"bulk_modulus_in_GPa": 150, "shear_modulus_in_GPa": 119, "Young's_modulus_in_GPa": 283}, "structure": {"origin_choice": 2, "cell": {"a": 4.787, "b": 8.232, "c": 8.498}, "sites": [["Ti", "8a", 0.125, 0.125, 0.125], ["Si", "16f", 0.125, 0.4611, 0.125]], "relaxed_in": "SCAN", "starting_structure": "a measured one from the Crystallography Open Database"}, "notes_on_the_results": {"notes": ["Elastic constants in GPa (atoms relaxed under strains of about 2%, x along a and y in the plane of a and b): C₁₁ = 323, C₁₂ = 25.8, C₁₃ = 90.2, C₂₂ = 334, C₂₃ = 27.4, C₃₃ = 427, C₄₄ = 76.8, C₅₅ = 110, C₆₆ = 120.", "A polycrystal, by Hill's mean: bulk modulus 150 GPa, shear modulus 119 GPa, Young's modulus 283 GPa, Poisson's ratio 0.19."]}, "run_times": {"this_calculation": ["The learned potential PET-OMat, finite-difference Hessian to precondition DFT's relaxation, 6 runs (6 atoms): 8 to 10 s each on 4 vCPUs (Intel Xeon), summing to 55 s.", "VASP, SCAN relaxation in a fixed cell for the elastic constants, 6 runs (6 atoms, 14×14×14 k-mesh): from 5.2 min (3 steps) to 14 min (5 steps) on 32 vCPUs, summing to 47 min.", "Together these used 25 vCPU-hours."]}}